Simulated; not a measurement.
{"formula": "LaAg2Sn2", "space_group": "C2/m", "property": "orbital make-up of the electronic states", "method": {"name": "r²SCAN, with Löwdin's projections of the states", "program": "our DFT code", "known_error": "In our tests on 61 crystals, our DFT code and VASP agreed within 0.05 eV on a centre and 1 point on a share nine times in ten, but another choice of orbitals often changes a share by 10 to 60% of itself, and typically moves a centre by 0.1 eV, or by 0.3 for an early metal's d and 0.7 for a metal's p."}, "notes": ["Our DFT code projects the states on free atoms' orbitals, made orthogonal by Löwdin's method, and our own script averages over energy, so counts and shares are approximate.", "A shell's centre is the mean energy of the middle 80% of its filled states, over all its element's atoms, and its marks are the means around their 10% and 90% points. Its count includes its share of the bonds, so a formally empty shell has one too.", "Energies are from the Fermi level, and states are counted down to −12 eV, or −17 for La 5d, Sn 5s and Sn 5p. A shell may have gaps between its marks, so its centre is a mean and needn't be a level. Weight in a distant band can pull a mark far out, and the centre too.", "Densities of states are of both spins, and are converged to about 5%, except beside narrow peaks and in dips. Those at the Fermi level are averaged over about 0.1 eV, so beside a steep edge they take in its tail.", "The rest of the states lies in shells that aren't named, such as most elements' outer s, or in no orbital, as between the atoms. Most metals' empty p shells aren't projected on, so their neighbours' counts and shares take in part of that weight.", "The d shell of La is wide enough to take in part of the neighbours' states, so its weight in the filled states and at the Fermi level can be too high.", "The f shell of La is empty in the free atom, so its count is mixed in from other states, and its weight in the filled states and at the Fermi level depends much on the projection.", "These states are calculated without spin–orbit coupling, which would split Sn 5p."], "caution": "The crystal's structure or ground state is in some doubt; see the notes after the results.", "values": {"filled_shells": {"La 5d": {"electrons_per_atom": 2.2, "centre_eV": -2.23, "lower_mark_eV": -6.8, "upper_mark_eV": -0.4}, "La 4f": {"electrons_per_atom": 0.2, "centre_eV": -1.44, "lower_mark_eV": -5.0, "upper_mark_eV": -0.2}, "Ag 4d": {"electrons_per_atom": 9.8, "centre_eV": -5.12, "lower_mark_eV": -5.9, "upper_mark_eV": -4.2}, "Sn 5s": {"electrons_per_atom": 1.5, "centre_eV": -7.5, "lower_mark_eV": -9.2, "upper_mark_eV": -2.9}, "Sn 5p": {"electrons_per_atom": 3.0, "centre_eV": -2.6, "lower_mark_eV": -6.0, "upper_mark_eV": -0.7}}, "states_at_the_fermi_level_per_eV_per_atom": 0.3, "mean_states_per_eV_per_atom_in_ranges_from_the_fermi_level": {"−1.5 to 0 eV": 0.49, "−0.3 to 0 eV": 0.34, "0 to 0.3 eV": 0.28, "0 to 1.5 eV": 0.45}, "shares_at_the_fermi_level_percent": {"Sn 5p": 43, "La 5d": 31, "Ag 4d": 6, "La 4f": 6, "Sn 5s": 4, "the rest": 11}, "states_at_the_fermi_level_per_eV_per_atom_of_its_element": {"La 5d": 0.46, "La 4f": 0.089, "Ag 4d": 0.045, "Sn 5s": 0.03, "Sn 5p": 0.32}}, "structure": {"cell": {"a": 11.775, "b": 4.706, "c": 9.645, "beta": 113.03}, "sites": [["La", "4i", 0.1909, 0, 0.1843], ["Ag", "4i", 0.0712, 0, 0.7626], ["Ag", "4i", 0.438, 0, 0.6082], ["Sn", "4i", 0.1693, 0, 0.5411], ["Sn", "4i", 0.4222, 0, 0.078]], "relaxed_in": "r²SCAN", "starting_structure": "a calculated one from the Alexandria database"}, "ground_state": {"method": "r²SCAN", "program": "our DFT code", "energy_above_hull_meV_per_atom": 32, "magnetic_order": "none"}, "notes_on_the_results": {"notes": ["Within 1.5 eV of the Fermi level the density of states, per eV and atom and averaged over about 0.1 eV, is highest (1.23) at the upper end of that range. Within 1.5 eV of the Fermi level it is lowest (0.24) at +0.45 eV.", "The remaining notes are on the crystal's structure and ground state.", "Another structure of this formula, one built by analogy with a form of LaAg₂Ge₂, in space group I4/mmm, lies 32 meV per atom below the crystal."]}, "run_times": {"this_property": ["Our DFT code, r²SCAN single point with density of states (10 atoms, 9×9×9 k-mesh, 16×16×16 k-mesh for the density of states): 84 s on 16 vCPUs (AMD EPYC)."]}}